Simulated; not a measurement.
{"formula": "EuOs4Sb12", "space_group": "Im-3", "property": "the elastic constants, and the bulk, shear and Young's moduli, in a hybrid", "method": {"name": "small strains in a hybrid, starting from the crystal as relaxed in HSEsol", "program": "dft", "run_in": "HSEsol", "as_run": ["The DFT code strained the relaxed crystal in HSEsol. Its stresses aren't corrected for its coarse k-mesh, since r²SCAN may not hold this insulator's state."], "in_general": "The crystal is strained slightly along each independent direction, in the hybrid that relaxed it and its own magnetic order. Each cell's atoms are relaxed on a coarse k-mesh, and r²SCAN's change of stress on a fine one corrects for that, except in a magnetic or correlated insulator, or where a strain nearly closes r²SCAN's gap. The moduli are Hill's means at 0 K. The DFT code relaxes the crystal and each strained cell's atoms, and gives the stresses. Our own scripts combine them and fit the constants."}, "caution": "Some of these results are doubtful; see the notes after them.", "values": {"bulk_modulus_in_GPa": 123, "shear_modulus_in_GPa": 68, "Young's_modulus_in_GPa": 172}, "structure": {"cell": {"a": 9.247}, "sites": [["Eu", "2a", 0, 0, 0], ["Os", "8c", 0.25, 0.25, 0.25], ["Sb", "24g", 0, 0.1576, 0.3433]], "relaxed_in": "HSEsol", "starting_structure": "a calculated one from the Materials Project"}, "notes_on_the_results": {"notes": ["The DFT code strained the relaxed crystal in HSEsol. Its stresses aren't corrected for its coarse k-mesh, since r²SCAN may not hold this insulator's state.", "Elastic constants in GPa (atoms relaxed under strains of about 1%): C₁₁ = 247, C₁₂ = 61.3, C₄₄ = 54.8.", "A polycrystal, by Hill's mean: bulk modulus 123 GPa, shear modulus 67.7 GPa, Young's modulus 172 GPa, Poisson's ratio 0.27."]}, "run_times": {"this_calculation": ["HSEsol relaxation in a fixed cell for the elastic constants, 3 runs (34 atoms, 4 k-points, spin-polarised): from 8.1 min (3 steps) to 20 min (4 steps) on 32 vCPUs, summing to 48 min."]}}